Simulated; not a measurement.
{"material": "amorphous SiO₂/largely crystalline HfO₂ with an oxide layer of 75% Th and 25% Sr", "family": "dipole layers between amorphous silica and largely crystalline hafnia", "design": {"dopant": "Sr", "codopant": "Th", "share": 75}, "added_cations_1e14_per_cm2": {"Sr": 1.81, "Th": 5.44}, "method": "Learned potentials made this structure. NEP89 quenched the two films, and PET-MAD relaxed them, and then, with every mass set to 25 u, melted the middle of the stack at 5000 K, held it at 3200 K for 4.5 ps, cooled it to 1400 K in 9 ps and then to 100 K, and relaxed it. r²SCAN at 500 eV (PAW, Γ point, dipole correction) then relaxed it for up to 12 steps, towards 0.12 eV/Å. Atoms tagged 0 stayed where the potentials put them, and those tagged 2 moved as one body. The undoped stacks' and crystalline oxides' values were calculated beforehand in the DFT code, with the same PAW files. A threshold shift is the vacuum step of a blank, which is the same stack with a layer of HfO₂, less this stack's.", "check_against_measurements": "This method missed its check: for six elements, differences between mean shifts were 0.32 V off, where 0.25 was allowed and predicting no change gives 0.44. That supports a large change's direction, and not its size. The other quantities are unchecked. Measured with Sr alone, in other stacks: the most negative of five caps of unknown dose (Kirsch et al., Applied Physics Letters, 2008), whose shifts were 0.25 to 0.6 V in size (Sivasubramani et al., VLSI Symposium 2007). No measured shift was compared for Th.", "limits": "There is no silicon channel, gate metal or fixed charge, and the layer was put at the interface by hand. The potentials have no explicit long-range electrostatics. PET-MAD's energies favour large dipoles more than r²SCAN's do, so it probably exaggerates differences between layers. The slab's free faces can set its gap. The melt's height is fixed by an assumed volume for each oxide, which the added thickness mostly repeats.", "note": "This is one small glass. Its step scatters from glass to glass by 0.6 to 1.2 V, depending on the layer, so only the mean of many is a prediction. A state's shares are as the DFT code divides it among the atoms, and another division would give other shares.", "zero_of_the_shifts": "The blank only adds HfO₂ to HfO₂, which should shift nothing, yet its vacuum step lies 0.26 ± 0.05 V from that of the stack with no layer, for an unknown cause. So the zero of these shifts is unsure by about that much, and those from the blank were mostly more negative than the measured ones.", "threshold_shift_of_all_cells_V": {"mean": -0.555, "standard_error": 0.072, "cells": 128, "mean_from_the_stack_with_no_layer": -0.291}, "r2SCAN": {"vacuum_step_hafnia_less_silica_eV": -0.793, "slab_gap_eV": 4.152, "highest_filled_state_shares": {"O": 0.81, "Si": 0.0, "Hf": 0.0, "Th": 0.16, "Sr": 0.02}, "lowest_empty_state_shares": {"O": 0.42, "Si": 0.0, "Hf": 0.53, "Th": 0.04, "Sr": 0.0}, "threshold_shift_V": -0.834, "largest_force_left_eV_per_angstrom": 0.092, "dopants": {"Sr": {"effective_coordination_number": 4.89, "oxygen_bond_angstrom": 2.544, "share_of_its_oxygens_on_Si": 0.82, "share_of_its_oxygens_on_Hf": 0.0}, "Th": {"effective_coordination_number": 5.57, "oxygen_bond_angstrom": 2.346, "share_of_its_oxygens_on_Si": 0.5, "share_of_its_oxygens_on_Hf": 0.42}}, "Si_O_Si_bridges": 39, "oxygens_on_one_Si": 18, "O_O_bonds": 0}, "structure_from_the_learned_potentials": {"cell_angstrom": [10.5, 10.5, 30.0], "elements": "O O O Si O Si Si Si O O O O O O Si O Si Si O O O O O O Si O Si O O Si Si Si O Si O O O Si Si O O O O O O O O Si O O O Si O Si O O O O O O Si O Si O Si O Si O Si O Si O O O O O O O Hf O O O O O O Hf Hf Hf O Hf O Hf O O Hf O O O O O O O O O O Hf O O Hf O O O O Hf O Hf Hf O O O O Hf O Hf O O Hf O O O Hf Hf O O Hf Hf Hf Hf O Hf Hf O O Hf O O O O Th O O Th Th Sr Th O O O O O O O Th Sr Th O", "tags": "1010001111111110011110001100010101011111001110111010111000000010011100001121121121221222111112221212112112221122111122222121122111112122222122211111111111111111111111", "positions_angstrom": [[2.363, 8.537, 12.169], [4.009, 0.845, 6.036], [4.519, 1.421, 14.729], [4.506, 9.771, 6.151], [3.148, 3.468, 6.504], [2.521, 4.906, 7.1], [3.458, 5.06, 10.054], [8.938, 2.998, 9.528], [5.301, 2.017, 10.973], [9.382, 3.993, 13.064], [2.417, 6.069, 10.784], [5.989, 4.223, 16.344], [0.821, 6.655, 12.858], [7.593, 5.069, 14.5], [6.849, 2.233, 11.334], [4.399, 2.02, 8.396], [7.486, 9.611, 6.342], [3.968, 2.058, 10.014], [4.917, 10.199, 12.696], [2.97, 0.92, 10.569], [7.195, 9.05, 12.259], [7.993, 0.663, 6.201], [10.472, 0.589, 6.586], [8.596, 8.468, 5.928], [5.661, 9.194, 11.664], [7.378, 6.397, 11.065], [9.773, 7.464, 6.484], [3.448, 8.718, 5.44], [9.188, 4.302, 8.614], [5.072, 10.465, 14.298], [3.411, 1.947, 7.099], [7.992, 3.595, 13.87], [0.634, 7.739, 5.595], [1.562, 7.241, 11.556], [2.069, 1.305, 7.757], [9.665, 9.594, 12.483], [0.531, 7.912, 10.466], [7.026, 5.447, 16.062], [1.792, 4.399, 16.612], [7.482, 3.16, 10.188], [2.666, 6.396, 6.392], [0.243, 10.16, 8.981], [9.93, 1.468, 13.094], [3.25, 3.488, 10.419], [0.276, 3.98, 16.967], [9.349, 5.873, 6.411], [5.758, 9.79, 10.141], [8.4, 9.863, 11.513], [8.749, 9.128, 10.101], [8.902, 1.745, 8.48], [4.967, 5.344, 10.536], [9.834, 4.478, 7.125], [5.094, 7.699, 11.612], [10.364, 2.854, 12.368], [10.012, 2.798, 10.738], [1.863, 9.152, 7.28], [10.144, 7.732, 8.061], [6.03, 9.548, 5.57], [9.42, 3.087, 6.32], [0.948, 4.583, 7.274], [9.185, 1.55, 6.879], [3.348, 5.159, 8.457], [5.913, 6.666, 10.567], [7.209, 9.273, 7.905], [2.166, 7.961, 6.166], [7.77, 0.873, 11.395], [10.135, 8.681, 9.374], [6.899, 3.03, 12.768], [1.078, 0.036, 7.641], [4.611, 9.432, 7.749], [5.838, 8.989, 8.703], [5.655, 7.423, 9.092], [2.081, 0.833, 18.898], [1.985, 7.744, 19.019], [1.574, 4.258, 24.508], [5.49, 2.586, 18.825], [10.365, 9.55, 18.756], [4.013, 0.749, 24.558], [9.379, 0.814, 18.355], [8.038, 7.708, 20.154], [1.609, 2.511, 22.551], [1.736, 8.966, 16.338], [1.573, 0.758, 24.504], [6.826, 7.752, 24.508], [8.113, 4.376, 20.114], [5.451, 4.252, 23.034], [0.203, 4.255, 23.032], [8.119, 6.001, 24.132], [0.652, 4.26, 20.868], [7.001, 2.538, 20.232], [3.485, 9.524, 20.047], [1.294, 6.147, 20.346], [1.627, 5.996, 16.116], [4.016, 4.251, 24.558], [5.45, 0.75, 23.036], [9.264, 0.754, 24.56], [5.582, 5.975, 18.95], [1.611, 9.503, 22.55], [9.505, 8.506, 15.485], [9.267, 4.253, 24.558], [0.489, 0.685, 20.967], [0.453, 7.838, 20.99], [9.582, 2.506, 22.742], [4.31, 9.241, 15.092], [3.303, 5.914, 20.165], [8.117, 9.501, 24.134], [9.587, 9.506, 22.744], [4.334, 2.501, 22.745], [4.135, 7.676, 19.264], [10.319, 2.481, 19.063], [6.861, 6.003, 22.549], [9.585, 6.003, 22.739], [3.704, 5.872, 14.021], [5.698, 8.685, 16.637], [5.548, 7.758, 20.922], [9.395, 4.246, 18.355], [8.116, 2.503, 24.135], [4.336, 9.5, 22.742], [6.862, 9.497, 22.551], [6.826, 4.255, 24.505], [1.575, 7.752, 24.502], [4.111, 0.891, 19.353], [1.612, 6.0, 22.546], [6.982, 9.357, 20.389], [4.155, 7.735, 17.267], [4.336, 6.001, 22.742], [0.2, 0.756, 23.035], [5.615, 0.784, 20.815], [3.315, 2.701, 20.118], [5.668, 4.178, 20.9], [1.404, 9.494, 20.19], [1.34, 2.402, 20.373], [9.267, 7.751, 24.555], [8.05, 0.607, 19.994], [0.203, 7.752, 23.03], [5.454, 7.75, 23.035], [2.867, 6.0, 24.13], [2.866, 2.502, 24.133], [4.016, 7.75, 24.559], [6.959, 6.046, 20.436], [2.867, 9.499, 24.132], [6.859, 2.501, 22.552], [6.823, 0.752, 24.505], [4.282, 4.366, 19.256], [5.92, 9.085, 18.658], [8.042, 2.452, 15.012], [1.8, 0.154, 14.131], [4.47, 0.592, 17.387], [9.12, 0.091, 14.892], [2.802, 4.407, 17.917], [0.003, 0.856, 16.531], [0.186, 7.732, 17.279], [1.438, 0.23, 12.047], [8.824, 6.817, 12.901], [2.623, 7.46, 14.54], [10.422, 5.957, 18.857], [6.559, 7.018, 16.002], [1.456, 2.775, 12.478], [7.969, 2.592, 18.244], [2.38, 3.185, 15.671], [8.263, 5.37, 17.11], [7.96, 0.265, 17.022], [2.288, 0.757, 16.224], [3.551, 3.561, 13.514], [6.342, 1.997, 16.62], [6.548, 10.29, 14.998]]}, "structure_after_r2SCAN": {"cell_angstrom": [10.5, 10.5, 30.0], "elements": "O O O Si O Si Si Si O O O O O O Si O Si Si O O O O O O Si O Si O O Si Si Si O Si O O O Si Si O O O O O O O O Si O O O Si O Si O O O O O O Si O Si O Si O Si O Si O Si O O O O O O O Hf O O O O O O Hf Hf Hf O Hf O Hf O O Hf O O O O O O O O O O Hf O O Hf O O O O Hf O Hf Hf O O O O Hf O Hf O O Hf O O O Hf Hf O O Hf Hf Hf Hf O Hf Hf O O Hf O O O O Th O O Th Th Sr Th O O O O O O O Th Sr Th O", "tags": "1010001111111110011110001100010101011111001110111010111000000010011100001121121121221222111112221212112112221122111122222121122111112122222122211111111111111111111111", "positions_angstrom": [[2.377, 8.518, 12.056], [4.009, 0.845, 6.036], [4.48, 1.465, 14.554], [4.506, 9.771, 6.151], [3.148, 3.468, 6.504], [2.521, 4.906, 7.1], [3.459, 5.05, 10.048], [8.896, 3.004, 9.508], [5.262, 2.007, 10.962], [9.396, 3.976, 13.049], [2.391, 6.052, 10.741], [5.796, 4.199, 16.131], [0.813, 6.652, 12.808], [7.534, 5.049, 14.396], [6.815, 2.242, 11.26], [4.399, 2.02, 8.396], [7.486, 9.611, 6.342], [3.946, 2.054, 9.994], [4.81, 10.216, 12.542], [2.947, 0.892, 10.466], [7.153, 9.093, 12.222], [7.993, 0.663, 6.201], [10.472, 0.589, 6.586], [8.596, 8.468, 5.928], [5.622, 9.187, 11.607], [7.384, 6.411, 11.054], [9.773, 7.464, 6.484], [3.448, 8.718, 5.44], [9.188, 4.302, 8.614], [4.942, 10.485, 14.128], [3.411, 1.947, 7.099], [7.976, 3.584, 13.796], [0.634, 7.739, 5.595], [1.549, 7.229, 11.503], [2.069, 1.305, 7.757], [9.623, 9.581, 12.358], [0.491, 7.903, 10.44], [6.847, 5.426, 15.9], [1.567, 4.275, 16.364], [7.413, 3.168, 10.096], [2.666, 6.396, 6.392], [0.243, 10.16, 8.981], [9.857, 1.436, 13.034], [3.227, 3.481, 10.408], [0.006, 3.912, 16.601], [9.349, 5.873, 6.411], [5.749, 9.809, 10.106], [8.345, 9.868, 11.416], [8.692, 9.12, 10.017], [8.902, 1.745, 8.48], [4.965, 5.333, 10.529], [9.834, 4.478, 7.125], [5.089, 7.688, 11.589], [10.332, 2.81, 12.336], [9.95, 2.793, 10.718], [1.863, 9.152, 7.28], [10.144, 7.732, 8.061], [6.03, 9.548, 5.57], [9.42, 3.087, 6.32], [0.948, 4.583, 7.274], [9.185, 1.55, 6.879], [3.348, 5.159, 8.457], [5.917, 6.651, 10.559], [7.209, 9.273, 7.905], [2.166, 7.961, 6.166], [7.74, 0.883, 11.295], [10.105, 8.681, 9.359], [6.902, 3.037, 12.679], [1.078, 0.036, 7.641], [4.611, 9.432, 7.749], [5.838, 8.989, 8.703], [5.655, 7.423, 9.092], [1.946, 0.692, 18.585], [1.834, 7.602, 18.711], [1.412, 4.111, 24.186], [5.34, 2.461, 18.549], [10.188, 9.392, 18.482], [3.851, 0.602, 24.236], [9.228, 0.676, 18.11], [7.873, 7.573, 19.849], [1.447, 2.364, 22.23], [1.539, 8.833, 16.082], [1.411, 0.611, 24.183], [6.664, 7.606, 24.187], [7.954, 4.244, 19.876], [5.289, 4.105, 22.713], [0.04, 4.108, 22.711], [7.957, 5.854, 23.811], [0.487, 4.113, 20.556], [6.852, 2.42, 19.961], [3.321, 9.384, 19.75], [1.16, 5.997, 20.038], [1.477, 5.88, 15.9], [3.854, 4.104, 24.237], [5.288, 0.603, 22.714], [9.101, 0.607, 24.239], [5.408, 5.847, 18.623], [1.449, 9.356, 22.229], [9.29, 8.352, 15.186], [9.104, 4.106, 24.237], [0.332, 0.55, 20.635], [0.303, 7.684, 20.675], [9.42, 2.359, 22.421], [4.15, 9.294, 14.918], [3.167, 5.786, 19.861], [7.955, 9.354, 23.812], [9.425, 9.359, 22.423], [4.172, 2.354, 22.424], [3.978, 7.546, 18.941], [10.217, 2.36, 18.714], [6.699, 5.857, 22.228], [9.423, 5.856, 22.418], [3.742, 5.814, 13.906], [5.586, 8.7, 16.411], [5.388, 7.612, 20.61], [9.239, 4.124, 18.1], [7.954, 2.356, 23.814], [4.173, 9.353, 22.421], [6.7, 9.35, 22.23], [6.663, 4.108, 24.184], [1.413, 7.605, 24.18], [3.972, 0.75, 19.082], [1.45, 5.853, 22.225], [6.845, 9.227, 20.11], [4.018, 7.686, 16.947], [4.174, 5.854, 22.421], [0.038, 0.61, 22.714], [5.456, 0.632, 20.527], [3.174, 2.557, 19.835], [5.489, 4.062, 20.587], [1.243, 9.34, 19.889], [1.2, 2.27, 20.052], [9.105, 7.604, 24.233], [7.901, 0.48, 19.758], [0.04, 7.605, 22.709], [5.292, 7.603, 22.714], [2.704, 5.853, 23.809], [2.703, 2.356, 23.812], [3.853, 7.603, 24.237], [6.788, 5.92, 20.11], [2.705, 9.352, 23.811], [6.697, 2.354, 22.231], [6.66, 0.605, 24.184], [4.116, 4.232, 18.952], [5.762, 8.97, 18.411], [7.973, 2.423, 14.923], [1.79, 0.096, 13.947], [4.373, 0.453, 17.14], [8.939, -0.021, 14.678], [2.506, 4.238, 17.734], [-0.172, 0.694, 16.297], [-0.005, 7.58, 16.998], [1.389, 0.186, 11.892], [8.826, 6.825, 12.921], [2.634, 7.383, 14.453], [10.278, 5.819, 18.578], [6.423, 7.006, 15.802], [1.42, 2.688, 12.385], [7.824, 2.471, 18.019], [2.204, 3.072, 15.458], [8.038, 5.336, 17.003], [7.768, 0.128, 16.825], [2.128, 0.632, 16.032], [3.504, 3.542, 13.387], [6.197, 1.953, 16.39], [6.415, 10.236, 14.796]]}, "run_times": ["melt and quench of 2 cells with the learned potential PET-MAD, 64 runs (166 atoms): 2,112 to 5,669 s each on 4 vCPUs (AMD EPYC, Intel Xeon).", "r²SCAN relaxation, 128 runs (166 atoms): 172 to 1,540 s each on 16 vCPUs (AMD EPYC, Intel Xeon).", "HSE06 single point, 4 runs (166 atoms): 456 to 964 s each on 16 vCPUs (AMD EPYC, Intel Xeon)."]}